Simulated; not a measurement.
{"formula": "RhSe", "space_group": "R3m", "property": "Bader charges", "method": {"name": "r²SCAN, with Bader's analysis of the density", "program": "our DFT code", "known_error": "In our tests on over 100 crystals, our DFT code's and VASP's mean charges of an element differed by 0.01 e in the median, and by about 0.3 e at most, in perchlorates, where our DFT code's match a calculation with all the electrons."}, "notes": ["A Bader charge is not an oxidation state: in a salt it's usually smaller, and in an alloy it also counts how the atoms share the space.", "Our own script averages the atoms' charges, and gives any maximum of the density on a bond between two like atoms of a non-metal or metalloid to those atoms.", "Electrons between the atoms, as in an electride, count as an atom's unless the density has a maximum there."], "structure": {"cell": {"a": 10.56, "c": 3.338}, "sites": [["Rh", "9b", 0.0869, 0.9131, 0], ["Se", "9b", 0.2191, 0.7809, 0.1355]], "relaxed_in": "r²SCAN", "starting_structure": "a calculated one from the Alexandria database"}, "values": {"mean_charges_e": {"Rh": 0.21, "Se": -0.21}, "mean_basin_volumes_Å3": {"Rh": 16.1, "Se": 19.7}}, "ground_state": {"method": "r²SCAN", "program": "our DFT code", "energy_above_hull_meV_per_atom": 58, "magnetic_order": "none"}, "run_times": {"this_property": ["Our DFT code, r²SCAN single point with Bader charges (6 atoms, 1,024 k-points): 31 s on 4 vCPUs (AMD EPYC)."]}}